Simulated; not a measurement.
{"formula": "Zn2CoF6", "space_group": "R3", "property": "band gap", "method": {"name": "HSE06, without phonons or spin–orbit coupling", "program": "dft", "known_error": "In our tests on 44 magnetic insulators of 3d metals, HSE06 missed the measured gap, mostly an edge of absorption, by 0.7 eV on average, and was usually too wide."}, "notes": ["Whether the gap is direct is judged in the zone of the magnetic cell, which is twice as large as the crystal's primitive cell and folds its bands.", "Excitations within a partly filled d shell can absorb light far below this gap.", "The remaining notes are on the crystal's structure and ground state.", "r²SCAN+U can choose the wrong magnetic order, or give one to a crystal that really has none."], "caution": "The crystal's structure or ground state is in some doubt; see the notes after the results.", "structure": {"cell": {"a": 5.242, "c": 14.018}, "sites": [["Zn", "3a", 0, 0, 0], ["Zn", "3a", 0, 0, 0.2005], ["Co", "3a", 0, 0, 0.5038], ["F", "9b", 0.0005, 0.3474, 0.258], ["F", "9b", 0.0256, 0.6291, 0.7664]], "relaxed_in": "r²SCAN+U (U = 2.3 eV on Co)", "starting_structure": "a calculated one from the Alexandria database"}, "values": {"band_gap_eV": 4.47, "gap_type": "direct", "least_direct_gap_eV": 4.47, "sizes_of_the_largest_moments_within_atomic_spheres_μB": {"Co": 2.64}}, "ground_state": {"method": "r²SCAN+U", "program": "dft", "energy_above_hull_meV_per_atom": 72, "band_gap_eV": 3.5, "magnetic_order": "antiferromagnetic", "kind_of_order_is_decided_in_this_method": false}, "notes_on_the_results": {"notes": ["The remaining notes are on the crystal's structure and ground state.", "The magnetic order is undecided, since the lowest states are too close to rank with confidence.", "The gap depends on the order: in r²SCAN+U and on the same k-points, another state, with a net moment of 3.0 μB per formula unit, has a gap that is 0.08 eV narrower."]}, "run_times": {"this_property": ["HSE06 single point with band energies (18 atoms, 24 k-points, bands at 4 k-points, spin-polarised): 73 s on 16 vCPUs (AMD EPYC)."]}}